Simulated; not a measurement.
{"formula": "Ca3Fe4Si4", "space_group": "I-43m", "property": "magnetic ground state among collinear orders", "method": {"name": "r²SCAN", "program": "dft", "known_error": "On metals of V to Ni other than oxides and halides in our tests, it told rightly whether a magnet has a net moment or is an antiferromagnet in 82 of 96, made strong magnets' net moments 14% too large on average, and gave moments to 13 of 22 that have no magnetic order. Its competing phases and elements may have used any of our builds. Put on one zero, their energies agreed within 0.13 meV per atom in nine of ten, but about one magnetic run in fifty ended in another state."}, "notes": ["The moments are spins alone, and a site's is that within a sphere whose radius is about 0.4 of its atom's shortest bond.", "r²SCAN puts the magnetic metals Cr, Fe and Co too low in energy beside many of their compounds, so one that has been made can seem unstable, most of all where that element is among its competing phases.", "Plain r²SCAN's moments in the antiferromagnetic metals that we tested were about right where the measured ones are large, but 1 to 2 μB too high where those are about 2 μB or less. Plain r²SCAN also gives moments, small or large, to many metals that have no magnetic order."], "caution": "Some of these results are doubtful; see the notes after them.", "values": {"magnetic_order": "antiferromagnetic", "kind_of_order_is_decided_in_this_method": true, "net_moment_μB_per_formula_unit": 0.0, "site_moments_μB": {"Fe": [2.46, -2.46]}, "list_of_orders_from_another_structure_or_filling": [{"order": "the ground state's order (spins opposed in none of the Fe–Fe pairs at 2.47 Å and all at 4.48 Å)", "energy_meV_per_magnetic_atom": -93}, {"order": "spins opposed in none of the Fe–Fe pairs at 2.47 Å and half at 4.48 Å", "energy_meV_per_magnetic_atom": -49}, {"order": "spins opposed in 2/3 of the Fe–Fe pairs at 2.47 Å and 2/3 at 4.48 Å", "energy_meV_per_magnetic_atom": -47}, {"order": "spins opposed in half of the Fe–Fe pairs at 2.47 Å and half at 4.48 Å", "energy_meV_per_magnetic_atom": -30}, {"order": "parallel spins (1.7 μB on Fe)", "energy_meV_per_magnetic_atom": 0}]}, "structure": {"cell": {"a": 7.326}, "sites": [["Ca", "6b", 0, 0.5, 0.5], ["Fe", "8c", 0.122, 0.122, 0.122], ["Si", "8c", 0.3058, 0.3058, 0.3058]], "relaxed_in": "r²SCAN", "starting_structure": "a calculated one from the Alexandria database"}, "ground_state": {"method": "r²SCAN", "program": "dft", "energy_above_hull_meV_per_atom": 84}, "notes_on_the_results": {"notes": ["By their coarse meshes of k-points, the list's energies can be several meV off.", "The runs in the list of orders had another structure, spin state or filling of the orbitals than the ground state, so their energies don't measure the coupling of its spins.", "Spins are parallel out to 2.53 Å, and opposed in all of the Fe–Fe pairs at 4.52 Å and in none at 5.82 Å. The spins form (100) layers 1.9 Å apart, two up and two down.", "This is the lowest state found from 14 collinear starts. The list's distances and energies, per Fe, are from rougher runs with fewer k-points, on the structure to which parallel spins first relaxed. With the two compared states relaxed and with the full k-points, this state lies 87 meV per Fe below parallel spins. The list leaves out further states, from −15.7 up.", "Parallel spins gain 32 meV per Fe when they are relaxed from the opposed order's symmetrised structure and larger moments. The comparison of the orders is with that state."]}}